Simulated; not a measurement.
{"formula": "Cs4SnO4", "space_group": "P2_1/c", "property": "core-level shift in X-ray photoemission", "of": {"line": "Sn 3d", "reference": "white tin, in space group 141"}, "method": {"name": "r²SCAN without spin–orbit coupling, with a core electron taken out of one atom in a supercell of 72 atoms, and the valence electrons relaxed (ΔSCF). Our own script subtracts the reference crystal's result", "program": "VASP 6.6.1, with our DFT code and pydefect 0.10.1 for a charged supercell's images", "known_error": "In our tests on 16 lines of oxides with a gap, 11 shifts were 0.4 to 1.5 eV above the measured ones, by 1.1 on average, and the others, which were Ti's and those of the narrow-gap Bi₂O₂Se, were up to 0.8 below them."}, "notes": ["The hole leaves the supercell charged. The screening part includes a correction of +0.53 eV for its periodic images, with the electrons' permittivity of 3.2 that our DFT code gives in r²SCAN.", "Counted from the valence band's top, as the known error's measurements of such crystals are too, a shift tells as much of that top as of the atom's charge. Counted from the Fermi level, as most spectra are, the line would lie higher by up to that top's real distance from the conduction band. The top is r²SCAN's, whose error differs between kinds of state, so a small shift between two crystals with unlike tops may be the functional's.", "A positive shift is a higher binding energy than the reference's. The initial-state part is from the level's depth in the ground state, and the screening part is positive where the hole is screened less well than in the reference. Satellites, vibrations and surfaces are left out.", "The level's depth is from the crystal's own cell, and the screening part from two runs of the supercell with the same settings, with the hole and without. There the hole's atom is a species of its own, and the others may have softer PAW files.", "The reference was calculated at its measured structure.", "The remaining notes are on the crystal's structure and ground state.", "The gap in r²SCAN+rVV10 is typically 20 to 30% too narrow, by our tests."], "structure": {"cell": {"a": 11.756, "b": 7.211, "c": 11.526, "beta": 111.82}, "sites": [["Cs", "4e", 0.068, 0.078, 0.2108], ["Cs", "4e", 0.1549, 0.6171, 0.0744], ["Cs", "4e", 0.3753, 0.6722, 0.8933], ["Cs", "4e", 0.4184, 0.1767, 0.7869], ["Sn", "4e", 0.2387, 0.1208, 0.9885], ["O", "4e", 0.0812, 0.2251, 0.9802], ["O", "4e", 0.2068, 0.5171, 0.3315], ["O", "4e", 0.3166, 0.5368, 0.6379], ["O", "4e", 0.3508, 0.1692, 0.5005]], "relaxed_in": "r²SCAN+rVV10", "starting_structure": "a measured one from the Crystallography Open Database"}, "values": {"binding_energy_from_the_valence_band_top_eV": 483.98, "binding_energy_shift_eV": -0.92, "initial_state_part_eV": -2.87, "screening_part_eV": 1.96, "counted_from": "the valence band's top", "reference_counted_from": "the Fermi level"}, "ground_state": {"method": "r²SCAN+rVV10", "program": "our DFT code", "energy_above_hull_meV_per_atom": 0, "magnetic_order": "none"}, "notes_on_the_results": {"notes": ["The remaining notes are on the crystal's structure and ground state.", "An estimate puts this formula's other structure higher. It rests on a stored DFT result in our DFT code's r²SCAN, shifted by a fit to the scale of our DFT code's r²SCAN+rVV10. Only the shift depends on a structure that a learned potential relaxed."]}, "run_times": {"this_property": ["Our DFT code, r²SCAN DFPT permittivity and Born charges with their ground state (36 atoms, 12 k-points, further k-points of its own for the field's response): 70 s on 16 vCPUs (AMD EPYC).", "pydefect, image-charge correction: 2 s on 4 vCPUs (AMD EPYC).", "Its runs, timed or not, include those on its reference."]}}